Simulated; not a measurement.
{"formula": "Pd4SbP", "space_group": "Cmc2_1", "property": "relaxed structure and formation energy", "method": {"name": "r²SCAN", "program": "dft", "known_error": "On compounds other than oxides and halides in our tests, it missed measured formation enthalpies by 0.06 eV per atom and volumes by 1.6% on average. Its competing phases and elements may have used any of our builds. Put on one zero, their energies agreed within 0.13 meV per atom in nine of ten, but about one magnetic run in fifty ended in another state."}, "notes": ["A learned potential took the relaxation's first steps, and DFT finished it. No distortion of lower symmetry was looked for, except any that an order of spins or orbitals brings, so the crystal may be unstable against one.", "The values with spin–orbit coupling rest on a further run, with no atom moved. All the others leave it out.", "The hull is built from a list of measured and predicted phases of these elements, in the same method. Most of those were relaxed by a learned potential and then loosely by DFT, which in a few left the potential's cell as it was.", "In our tests the cohesive energies of 22 transition metals missed by 0.4 eV per atom on average, and a compound carries its elements' errors in proportion.", "The states at the Fermi level are averaged over about 0.1 eV.", "A label such as Pd1 counts that element's sites, in the structure's order.", "Our list of phases has no other structure of this formula, so none was compared."], "structure": {"cell": {"a": 3.678, "b": 15.651, "c": 6.791}, "sites": [["Pd", "4a", 0, 0.0241, 0], ["Pd", "4a", 0, 0.1639, 0.4436], ["Pd", "4a", 0, 0.3418, 0.6143], ["Pd", "4a", 0, 0.4233, 0.2098], ["Sb", "4a", 0, 0.1996, 0.8398], ["P", "4a", 0, 0.442, 0.8645]], "relaxed_in": "r²SCAN", "before_relaxation": {"source": "a calculated one, made by putting other elements into a structure from the Materials Project or the Crystallography Open Database and relaxing it with the learned potential PET-OMat", "space_group": "Cmc2_1", "cell": {"a": 3.669, "b": 15.757, "c": 6.904}, "sites": [["Pd", "4a", 0, 0.0249, 0], ["Pd", "4a", 0, 0.1626, 0.4468], ["Pd", "4a", 0, 0.3413, 0.6179], ["Pd", "4a", 0, 0.4232, 0.2111], ["Sb", "4a", 0, 0.1998, 0.8419], ["P", "4a", 0, 0.442, 0.8672]]}}, "values": {"formation_energy_eV_per_atom": -0.469, "energy_above_hull_meV_per_atom": 13, "cohesive_energy_eV_per_atom": 4.19, "band_gap_eV": 0.0, "states_at_fermi_level_per_eV_per_atom": 0.31, "unenhanced_sommerfeld_coefficient_mJ_per_K2_per_mol_of_atoms": 0.73, "density_g_per_cm3": 9.83, "volume_Å3_per_atom": 16.29, "magnetic_order": "none", "formation_energy_with_spin_orbit_eV_per_atom": -0.463, "band_gap_with_spin_orbit_eV": 0.0, "states_at_fermi_level_with_spin_orbit_per_eV_per_atom": 0.31, "dimensions_of_bonding": 3, "is_polar": true, "nearest_neighbours_Å": {"Pd–P": 2.31, "Pd–Sb": 2.7}, "neighbours": {"Pd1": "4 P (2 at 2.42 and 2 at 3.13 Å, the nearest two 99° apart), 7 Pd at 2.81 to 2.97 Å and 1 Sb at 2.95 Å", "Pd2": "2 P at 2.53 Å, 3 Sb (1 at 2.75 and 2 at 2.91 Å) and 6 Pd at 2.90 to 3.02 Å", "Pd3": "1 P at 2.31 Å, 3 Sb at 2.70 Å and 6 Pd (4 at 2.90, 1 at 3.02 and 1 at 3.03 Å)", "Pd4": "2 P at 2.36 Å (109° apart), 2 Sb at 2.80 Å and 7 Pd at 2.81 to 3.03 Å", "Sb": "9 Pd at 2.70 to 2.95 Å", "P": "9 Pd (7 at 2.31 to 2.53 and 2 at 3.13 Å)"}, "shortest_distances_of_other_pairs_Å": {"Sb–Sb": 3.68}, "lowest_mixture_of_other_formulas": [{"formula": "Pd3P", "space_group": "Pnma", "share_of_atoms": 0.667, "formation_energy_eV_per_atom": -0.509, "structure_is_from": "the Materials Project"}, {"formula": "PdSb", "space_group": "P6_3/mmc", "share_of_atoms": 0.333, "formation_energy_eV_per_atom": -0.429, "structure_is_from": "the Materials Project"}], "energy_above_that_mixture_meV_per_atom": 13}, "notes_on_the_results": {"notes": ["Through its 4 P, Pd1 shares edges with 8 Pd, and corners with 16 Pd (Pd–P–Pd 62 to 145°). Through their 2 P, Pd2 and Pd4 each share edges with 2 Pd, and corners with 12 Pd (Pd–P–Pd 72 to 145°). Through its 1 P, Pd3 shares corners with 8 Pd (Pd–P–Pd 62 to 130°). That count leaves out Sb.", "The formation energy is relative to fcc Pd (ferromagnetic in r²SCAN, unlike the real metal; the moments lower that metal by about 10 meV per Pd atom), rhombohedral Sb and black P (measured enthalpies usually start from red P or else from white P, which lies higher).", "No lower state came from starting with parallel spins."]}, "run_times": {"relaxation_and_ground_state": ["r²SCAN single point, 4 runs (12 atoms): from 17 s (200 k-points, light settings) to 77 s (200 k-points, spin-polarised, light settings) on 4 vCPUs (Intel Xeon), summing to 2.9 min.", "r²SCAN single point (12 atoms, 480 k-points): 29 s on 16 vCPUs (Intel Xeon).", "r²SCAN relaxation, 2 runs (12 atoms): 20 s (200 k-points, 5 steps) and 20 s (480 k-points, 6 steps) on 16 vCPUs.", "r²SCAN single point with band energies (12 atoms, 240 k-points, bands at 217 k-points): 19 s on 16 vCPUs (AMD EPYC).", "r²SCAN single point with density of states (12 atoms, 135 k-points, 1,080-point k-mesh for the density of states): 12 s on 16 vCPUs (AMD EPYC).", "r²SCAN+SOC single point with density of states (12 atoms, 135 k-points, 1,080-point k-mesh for the density of states): 39 s on 16 vCPUs (AMD EPYC).", "Together these used 49 vCPU-minutes."]}}